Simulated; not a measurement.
{"formula": "NaBr3", "space_group": "Pnma", "property": "electric field gradients and quadrupole couplings", "method": {"name": "r²SCAN+rVV10", "program": "dft", "known_error": "In our tests on 74 crystals, 83 quadrupole couplings of various elements lay typically 10% from the measured ones, and within 25% four times in five, though small ones can be far off."}, "notes": ["The gradients are for atoms at rest. Vzz is the tensor's principal value of largest size. A coupling is the size of eQVzz/h, for the isotope's tabulated quadrupole moment Q (Stone, IAEA, INDC(NDS)-0833, 2021). A site's number counts its element's sites in the structure's order.", "The remaining notes are on the crystal's structure and ground state.", "The gap of a halide in r²SCAN+rVV10 is typically 25 to 35% too narrow, by our tests."], "values": {"sites": {"Na": {"Vzz_1e21_V_per_m2": 0.84, "asymmetry": 0.36, "isotope": "23Na", "quadrupole_coupling_size_MHz": 2.11, "highest_NQR_line_MHz": 1.08}, "Br1": {"Vzz_1e21_V_per_m2": 105, "asymmetry": 0.0, "Vzz_axis": "towards a neighbouring Br", "isotope": "79Br", "quadrupole_coupling_size_MHz": 785, "highest_NQR_line_MHz": 392}, "Br2": {"Vzz_1e21_V_per_m2": 35.1, "asymmetry": 0.07, "Vzz_axis": "towards a neighbouring Br", "isotope": "79Br", "quadrupole_coupling_size_MHz": 262, "highest_NQR_line_MHz": 131}, "Br3": {"Vzz_1e21_V_per_m2": 65.1, "asymmetry": 0.21, "Vzz_axis": "towards a neighbouring Br", "isotope": "79Br", "quadrupole_coupling_size_MHz": 486, "highest_NQR_line_MHz": 244}}}, "structure": {"cell": {"a": 8.82, "b": 5.718, "c": 9.945}, "sites": [["Na", "4c", 0.152, 0.25, 0.0495], ["Br", "4c", 0.1429, 0.25, 0.4456], ["Br", "4c", 0.3778, 0.25, 0.6161], ["Br", "4c", 0.4261, 0.25, 0.2136]], "relaxed_in": "r²SCAN+rVV10", "starting_structure": "a guess, made by putting other elements into another crystal's structure, and relaxing or resizing it with learned potentials"}, "ground_state": {"method": "r²SCAN+rVV10", "program": "dft", "energy_above_hull_meV_per_atom": 57, "magnetic_order": "none"}, "notes_on_the_results": {"notes": ["By Löwdin's projections, Br1's p orbital along the axis of Vzz holds 1.09 electrons, and the two across it 1.96 each on average; Br2's p orbital along the axis of Vzz holds 1.59 electrons, and the two across it 1.94 each on average; Br3's p orbital along the axis of Vzz holds 1.35 electrons, and the two across it 1.96 each on average. These counts move charge from anions to cations, so they compare only between sites with like neighbours, and to about 0.03 electron. In our tests such counts followed large changes of a gradient, but not always those of about 10%."]}, "run_times": {"this_property": ["r²SCAN+rVV10 single point with electric field gradients (16 atoms, 90 k-points): 11 s on 16 vCPUs (Intel Xeon).", "r²SCAN+rVV10 single point (16 atoms, 90 k-points): 12 s on 16 vCPUs (Intel Xeon).", "Together these used 6.1 vCPU-minutes."]}}